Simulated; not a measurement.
{"material": "amorphous Al₀.₅B₀.₅O₀.₃₃N₀.₇₈ on 4H-SiC", "family": "amorphous insulators on GaN and silicon carbide", "design": {"channel": "4H-SiC", "host": "B", "guest": "Al", "share": 0.5, "nitrogen": 0.7}, "what": "one cell of amorphous Al₀.₅B₀.₅O₀.₃₃N₀.₇₈", "formula": "Al33B33N52O21", "method": "Quenched from the melt with the learned potential PET-MAD, which also gave the vibrations, and relaxed with its cell in r²SCAN (our DFT code). The gap with vibrations is from one snapshot, so its difference from the gap at rest is noisy. A gap is at Γ. It passes over one filled level for every 20 anions, and up to as many empty ones that are spread over fewer than ten atoms. The optical permittivity is from r²SCAN in VASP.", "check_against_measurements": {"summary": "Barriers for holes were compared with 18 photoemission values from three groups, mostly of simple oxides on GaN. A change of insulator within one group's values was 0.63 eV off, against 1.03 eV for predicting no change, but among the metal oxides alone it was hardly better than predicting no change. Barriers for electrons failed the same check (1.6 eV off, no better than no change), and oxynitrides, the interface's own dipole and the other properties are unchecked.", "properties": {"barrier for holes": {"bar": "missed, with an error in a change of 0.63 eV, where 0.5 was allowed and predicting no change gives 1.03", "least_change_taken_as_resolved": "0.65 eV"}}, "failed": {"barrier for electrons": "an error in a change of 1.63 eV, against a bar of 0.50 and 1.60 for predicting no change"}}, "known_limit": "Against 12 measured cases on GaN and SiC, ten of this method's conduction edges were within about 0.8 eV, as often high as low. MgO's was about 3 eV too low, and that of an oxide of Al and Ti 1.5 eV too high. So a change in the barrier for electrons between insulators was no better than predicting none.", "caveats": ["By our own rule, a cell is partly crystallised if its cations' strongest Bragg peak is over half a perfect crystal's. Glassy ones have 0.15 to 0.4 of it, and some lie between.", "The hybrid's gaps of these glasses can miss those of real films by about 2 eV either way. Silica's is 9.9 eV against a measured 8.9 (Afanas'ev and Stesmans, 2000), and MgO's barriers on GaN are 2.3 eV for holes and 0.1 for electrons, against a measured 1.2 and 2.8 (Supardan and colleagues, 2019)."], "quench_ps": 13.8, "partly_crystallised": false, "density_g_cm3": 2.24, "optical_permittivity_zz": 3.057, "gap_ev": {"r2scan": 3.75, "hse06": 4.629, "dielectric_dependent_pbe0": 6.008, "dielectric_dependent_pbe0_with_vibrations": 5.621}, "cations": {"Al": {"anions_around": 4.091, "median_bond_angstrom": 1.859}, "B": {"anions_around": 2.758, "median_bond_angstrom": 1.435}}, "largest_force_left_ev_angstrom": 0.032, "structure_from_learned_potential": {"lattice_angstrom": [[11.981, 0.0, 0.0], [0.0, 11.981, 0.0], [0.0, 0.0, 11.981]], "sites_fractional": [["O", 0.834, 0.8881, 0.6362], ["O", 0.009, 0.1306, 0.8958], ["N", 0.1678, 0.5368, 0.7097], ["Al", 0.5647, 0.6996, 0.8863], ["N", 0.0853, 0.0055, 0.197], ["B", 0.1222, 0.3935, 0.1789], ["Al", 0.7522, 0.801, 0.5526], ["N", 0.051, 0.8989, 0.3844], ["O", 0.3749, 0.5357, 0.6641], ["Al", 0.358, 0.9923, 0.6231], ["N", 0.6843, 0.0053, 0.3252], ["O", 0.3187, 0.4974, 0.2115], ["O", 0.6595, 0.7709, 0.8047], ["Al", 0.1727, 0.8109, 0.3892], ["N", 0.3037, 0.3636, 0.683], ["N", 0.6722, 0.6169, 0.3451], ["Al", 0.9258, 0.9954, 0.8883], ["B", 0.2723, 0.8341, 0.5684], ["Al", 0.3509, 0.2577, 0.5649], ["B", 0.4812, 0.4882, 0.9194], ["N", 0.7587, 0.8046, 0.3893], ["N", 0.2816, 0.2301, 0.4261], ["Al", 0.0449, 0.5035, 0.7976], ["Al", 0.5894, 0.4409, 0.7607], ["O", 0.989, 0.927, 0.7634], ["N", 0.201, 0.6826, 0.3019], ["N", 0.4634, 0.5484, 0.324], ["N", 0.6305, 0.7303, 0.0233], ["Al", 0.1301, 0.5552, 0.357], ["Al", 0.7358, 0.4779, 0.3699], ["B", 0.9196, 0.6518, 0.65], ["B", 0.6943, 0.7153, 0.109], ["Al", 0.9025, 0.7839, 0.1158], ["N", 0.6781, 0.3283, 0.7984], ["Al", 0.9607, 0.2677, 0.8839], ["Al", 0.6086, 0.8889, 0.3916], ["N", 0.4093, 0.9516, 0.1332], ["O", 0.2549, 0.3876, 0.9352], ["N", 0.8, 0.6573, 0.6102], ["B", 0.6822, 0.1101, 0.2967], ["O", 0.505, 0.1349, 0.139], ["N", 0.9062, 0.0373, 0.4327], ["Al", 0.9484, 0.184, 0.4294], ["N", 0.2981, 0.1276, 0.1642], ["N", 0.4748, 0.3801, 0.859], ["Al", 0.3192, 0.8398, 0.8267], ["Al", 0.9297, 0.4051, 0.2917], ["B", 0.1433, 0.3522, 0.9723], ["N", 0.501, 0.992, 0.6867], ["N", 0.9171, 0.9132, 0.2095], ["B", 0.2119, 0.2149, 0.1163], ["N", 0.4236, 0.5305, 0.0089], ["N", 0.4839, 0.3678, 0.578], ["N", 0.7759, 0.9902, 0.8954], ["B", 0.4337, 0.8532, 0.2059], ["Al", 0.2844, 0.483, 0.0542], ["N", 0.2241, 0.6284, 0.047], ["N", 0.3618, 0.1687, 0.8612], ["O", 0.599, 0.9416, 0.9593], ["B", 0.4111, 0.076, 0.1424], ["N", 0.6849, 0.218, 0.2661], ["B", 0.7872, 0.309, 0.8251], ["B", 0.7211, 0.5781, 0.6177], ["B", 0.4171, 0.4506, 0.2603], ["B", 0.5881, 0.4211, 0.5423], ["Al", 0.1112, 0.8253, 0.7356], ["B", 0.0218, 0.0096, 0.4305], ["O", 0.2041, 0.8582, 0.0981], ["N", 0.9905, 0.5916, 0.9079], ["N", 0.4704, 0.8693, 0.325], ["B", 0.7861, 0.2822, 0.2748], ["B", 0.7406, 0.7177, 0.3092], ["B", 0.5635, 0.9286, 0.6222], ["Al", 0.2397, 0.9785, 0.1855], ["B", 0.9244, 0.8562, 0.6898], ["O", 0.5626, 0.5541, 0.8573], ["B", 0.5658, 0.588, 0.3335], ["B", 0.666, 0.0255, 0.9127], ["N", 0.8819, 0.2828, 0.7533], ["O", 0.0655, 0.3688, 0.8722], ["O", 0.643, 0.4002, 0.4472], ["Al", 0.7254, 0.8362, 0.917], ["N", 0.3753, 0.9713, 0.8851], ["N", 0.7731, 0.7201, 0.192], ["N", 0.9443, 0.2977, 0.5432], ["N", 0.0649, 0.4585, 0.2639], ["O", 0.1733, 0.8108, 0.8701], ["Al", 0.0767, 0.5805, 0.0349], ["N", 0.1125, 0.432, 0.0653], ["N", 0.4459, 0.3381, 0.2491], ["B", 0.4043, 0.4252, 0.6412], ["N", 0.8291, 0.3054, 0.9468], ["Al", 0.9648, 0.452, 0.5235], ["Al", 0.3736, 0.6758, 0.0273], ["N", 0.094, 0.1107, 0.445], ["Al", 0.58, 0.2718, 0.9031], ["Al", 0.828, 0.942, 0.3405], ["O", 0.3306, 0.1304, 0.6232], ["N", 0.4238, 0.7625, 0.9111], ["Al", 0.4723, 0.0696, 0.8139], ["N", 0.192, 0.0436, 0.9318], ["O", 0.5994, 0.1208, 0.8798], ["N", 0.8557, 0.7568, 0.9648], ["N", 0.9936, 0.9364, 0.0121], ["Al", 0.3386, 0.3141, 0.8353], ["B", 0.1186, 0.1333, 0.9467], ["N", 0.9821, 0.7494, 0.6805], ["Al", 0.1721, 0.7258, 0.1517], ["N", 0.2585, 0.8709, 0.6846], ["N", 0.635, 0.3053, 0.0481], ["N", 0.6383, 0.5034, 0.6241], ["N", 0.3533, 0.8967, 0.5046], ["Al", 0.1385, 0.9075, 0.9758], ["O", 0.2719, 0.9091, 0.3209], ["N", 0.1943, 0.2989, 0.1977], ["O", 0.7758, 0.4023, 0.2464], ["Al", 0.4596, 0.8992, 0.9908], ["B", 0.909, 0.2849, 0.6463], ["B", 0.2715, 0.4853, 0.6902], ["N", 0.1493, 0.2288, 0.0101], ["Al", 0.3504, 0.6407, 0.2623], ["O", 0.0252, 0.6949, 0.1257], ["O", 0.8765, 0.4863, 0.4114], ["B", 0.0252, 0.9364, 0.2731], ["N", 0.9716, 0.5385, 0.6567], ["B", 0.3724, 0.8948, 0.3867], ["B", 0.3041, 0.0693, 0.8971], ["B", 0.0964, 0.5454, 0.6143], ["B", 0.1901, 0.1645, 0.4379], ["B", 0.9178, 0.6752, 0.9255], ["B", 0.9948, 0.9703, 0.1249], ["Al", 0.5611, 0.2641, 0.1791], ["N", 0.4036, 0.7443, 0.1659], ["N", 0.1022, 0.5221, 0.4991], ["N", 0.6156, 0.8693, 0.5446], ["O", 0.1985, 0.7617, 0.5232], ["B", 0.7391, 0.3085, 0.0138], ["N", 0.8958, 0.259, 0.3092], ["Al", 0.3166, 0.2538, 0.2765]]}, "structure_after_r2scan": {"lattice_angstrom": [[11.998, -0.081, 0.109], [-0.081, 11.923, 0.019], [0.109, 0.019, 11.98]], "sites_fractional": [["O", 0.8389, 0.8879, 0.6351], ["O", 0.0074, 0.1264, 0.9035], ["N", 0.1658, 0.5334, 0.7093], ["Al", 0.5645, 0.7013, 0.8825], ["N", 0.0883, 0.0072, 0.199], ["B", 0.1226, 0.3932, 0.179], ["Al", 0.7549, 0.8021, 0.5517], ["N", 0.0508, 0.9002, 0.3865], ["O", 0.3723, 0.5365, 0.6604], ["Al", 0.3642, 0.9901, 0.6249], ["N", 0.6821, 0.0066, 0.324], ["O", 0.3174, 0.499, 0.2128], ["O", 0.6596, 0.775, 0.8001], ["Al", 0.1721, 0.8133, 0.391], ["N", 0.3024, 0.3623, 0.6838], ["N", 0.6718, 0.6191, 0.3392], ["Al", 0.9264, 0.9907, 0.8937], ["B", 0.2733, 0.8354, 0.5692], ["Al", 0.3524, 0.258, 0.5641], ["B", 0.4796, 0.4879, 0.9172], ["N", 0.7591, 0.8056, 0.3874], ["N", 0.2815, 0.2318, 0.4271], ["Al", 0.042, 0.499, 0.798], ["Al", 0.5917, 0.4423, 0.76], ["O", 0.9898, 0.9239, 0.7673], ["N", 0.2011, 0.6848, 0.3029], ["N", 0.4615, 0.5503, 0.3257], ["N", 0.6337, 0.7287, 0.0174], ["Al", 0.1325, 0.5543, 0.3584], ["Al", 0.736, 0.481, 0.365], ["B", 0.9202, 0.6503, 0.6507], ["B", 0.6965, 0.7165, 0.1031], ["Al", 0.9068, 0.7925, 0.1058], ["N", 0.6807, 0.3318, 0.7978], ["Al", 0.9594, 0.2627, 0.8847], ["Al", 0.6084, 0.888, 0.3936], ["N", 0.4092, 0.9525, 0.1346], ["O", 0.2536, 0.3877, 0.9349], ["N", 0.802, 0.6575, 0.6082], ["B", 0.6804, 0.1114, 0.293], ["O", 0.5076, 0.1361, 0.142], ["N", 0.904, 0.038, 0.4324], ["Al", 0.9457, 0.1857, 0.4292], ["N", 0.2996, 0.129, 0.1639], ["N", 0.4747, 0.3797, 0.8558], ["Al", 0.3195, 0.8374, 0.8279], ["Al", 0.9298, 0.4074, 0.2911], ["B", 0.1414, 0.3503, 0.9734], ["N", 0.5034, 0.9864, 0.6929], ["N", 0.9175, 0.9157, 0.2136], ["B", 0.2132, 0.215, 0.1166], ["N", 0.4222, 0.5277, 0.0086], ["N", 0.4824, 0.3678, 0.5759], ["N", 0.7766, 0.9911, 0.8995], ["B", 0.4351, 0.853, 0.2055], ["Al", 0.2818, 0.4812, 0.0551], ["N", 0.2233, 0.6266, 0.048], ["N", 0.362, 0.1676, 0.8641], ["O", 0.5965, 0.9411, 0.9594], ["B", 0.4129, 0.0773, 0.1433], ["N", 0.6858, 0.2201, 0.2618], ["B", 0.7878, 0.3079, 0.8247], ["B", 0.7207, 0.5792, 0.6149], ["B", 0.4158, 0.4534, 0.2593], ["B", 0.5861, 0.4223, 0.5384], ["Al", 0.1117, 0.8231, 0.7383], ["B", 0.0187, 0.0107, 0.4329], ["O", 0.2044, 0.8574, 0.1001], ["N", 0.9894, 0.5879, 0.9086], ["N", 0.4716, 0.867, 0.3248], ["B", 0.7876, 0.2836, 0.2724], ["B", 0.7409, 0.7222, 0.3034], ["B", 0.5667, 0.9238, 0.6279], ["Al", 0.2425, 0.9781, 0.1863], ["B", 0.9264, 0.8547, 0.6909], ["O", 0.5612, 0.556, 0.8537], ["B", 0.5647, 0.5904, 0.3318], ["B", 0.666, 0.0256, 0.9149], ["N", 0.883, 0.2749, 0.7543], ["O", 0.0651, 0.3643, 0.8719], ["O", 0.6409, 0.4029, 0.4421], ["Al", 0.7254, 0.8355, 0.9147], ["N", 0.3724, 0.9696, 0.8895], ["N", 0.7735, 0.7273, 0.1857], ["N", 0.9393, 0.2989, 0.5418], ["N", 0.0673, 0.4581, 0.2655], ["O", 0.1726, 0.8073, 0.8721], ["Al", 0.0752, 0.5796, 0.0347], ["N", 0.1087, 0.4299, 0.0655], ["N", 0.4458, 0.3411, 0.2473], ["B", 0.4035, 0.4255, 0.6404], ["N", 0.8284, 0.3049, 0.946], ["Al", 0.961, 0.4537, 0.5228], ["Al", 0.3736, 0.6732, 0.0272], ["N", 0.0905, 0.1145, 0.4491], ["Al", 0.5798, 0.2732, 0.902], ["Al", 0.8256, 0.945, 0.3393], ["O", 0.3424, 0.1296, 0.6237], ["N", 0.4241, 0.7612, 0.9107], ["Al", 0.4726, 0.0674, 0.8182], ["N", 0.1895, 0.0417, 0.9353], ["O", 0.6006, 0.1216, 0.8808], ["N", 0.8573, 0.758, 0.9556], ["N", 0.9914, 0.9273, 0.0187], ["Al", 0.3375, 0.3126, 0.8357], ["B", 0.1174, 0.1313, 0.9513], ["N", 0.9832, 0.7477, 0.6818], ["Al", 0.1705, 0.724, 0.1525], ["N", 0.2603, 0.8703, 0.6864], ["N", 0.6323, 0.3123, 0.0451], ["N", 0.6367, 0.504, 0.6209], ["N", 0.3569, 0.8974, 0.5054], ["Al", 0.1382, 0.9033, 0.9784], ["O", 0.2738, 0.9115, 0.3235], ["N", 0.1961, 0.3002, 0.1973], ["O", 0.7805, 0.405, 0.2426], ["Al", 0.4574, 0.8974, 0.9923], ["B", 0.9071, 0.2812, 0.646], ["B", 0.2694, 0.4836, 0.6888], ["N", 0.1491, 0.2273, 0.0126], ["Al", 0.3511, 0.6429, 0.2638], ["O", 0.024, 0.6964, 0.123], ["O", 0.8753, 0.4889, 0.4104], ["B", 0.0253, 0.9395, 0.2763], ["N", 0.969, 0.5361, 0.6583], ["B", 0.3741, 0.8951, 0.3869], ["B", 0.3026, 0.0679, 0.9007], ["B", 0.095, 0.5428, 0.6152], ["B", 0.1879, 0.1677, 0.4399], ["B", 0.9178, 0.6733, 0.9215], ["B", 0.9975, 0.9693, 0.1301], ["Al", 0.5618, 0.2677, 0.1781], ["N", 0.4062, 0.7442, 0.1637], ["N", 0.1018, 0.5205, 0.4998], ["N", 0.6168, 0.8665, 0.5463], ["O", 0.1969, 0.7648, 0.525], ["B", 0.7377, 0.3134, 0.0128], ["N", 0.8954, 0.2595, 0.3078], ["Al", 0.3167, 0.2549, 0.2756]]}, "run_times": ["r²SCAN and HSE06 on the channel's crystal in our DFT code (8 atoms): 8 s on 16 vCPUs (Intel Xeon).", "melt, quench and vibrations of the glass with PET-MAD, 6 runs (139 atoms): 1,760 to 4,435 s each on 4 vCPUs (AMD EPYC, Intel Xeon).", "r²SCAN relaxation of the glass in our DFT code, 6 runs (139 atoms): 171 to 433 s each on 16 vCPUs (AMD EPYC, Intel Xeon).", "levels of the glass in our DFT code, once with HSE06 and twice with dielectric-dependent PBE0, 6 runs (139 atoms): 123 to 656 s each on 16 vCPUs (AMD EPYC, Intel Xeon).", "melt and quench of the insulator on the channel with PET-MAD, 10 runs (312 atoms): 1,480 to 2,360 s each on 16 vCPUs (AMD EPYC).", "r²SCAN relaxation of the stack in our DFT code, 10 runs (408 atoms): 202 to 533 s each on 16 vCPUs (AMD EPYC, Intel Xeon)."]}